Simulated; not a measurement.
{"series": "Sn adatoms on faces of Ta", "what_changes": "the face", "about": "These values are gathered from the members' own records, and the series may have further members that aren't given here. A pair of members is compared in the methods that have both. The methods disagree on it if two put it in opposite orders, each by more than any stated margin, and it's otherwise too close to tell if one is within that margin. Signs are counted likewise. A percentage is null where the mean size is within the margin. Agreement between methods doesn't show that they're right.", "quantities": [{"quantity": "barrier for hopping, in the easiest direction, in eV", "methods_and_checks": ["Plane-wave PAW in the DFT code. Sites and paths were searched on a learned potential that was corrected to each member's first method, and were converged in every semilocal one, while any hybrid's values are single points. A barrier for hopping is the highest saddle on the lowest route that was found from the adatom's lowest site to a copy of it, less that site's energy. On flat faces, mostly of metals, r²SCAN+rVV10's barriers have a median error of 26% against 87 measurements, which misses our mark of 20%."], "members": [{"member": "Ta(100)", "r²SCAN+rVV10": 1.751, "PBEsol": 1.658, "RPBE": 1.481}, {"member": "Ta(110)", "r²SCAN+rVV10": 0.272, "PBEsol": 0.261, "RPBE": 0.21}], "agreement": {"margin": 0.02, "all methods": {"on_each_member's_sign": {"agree": 2, "disagree": 0}, "on_each_pair's_order": {"agree": 1, "disagree": 0}}, "PBEsol against r²SCAN+rVV10": {"on_each_member's_sign": {"agree": 2, "disagree": 0}, "on_each_pair's_order": {"agree": 1, "disagree": 0}, "mean_difference": -0.052, "mean_absolute_difference_as_percent_of_the_mean_size": 5.1, "mean_absolute_difference_in_changes_between_members_as_percent_of_their_mean_size": 5.5}, "RPBE against r²SCAN+rVV10": {"on_each_member's_sign": {"agree": 2, "disagree": 0}, "on_each_pair's_order": {"agree": 1, "disagree": 0}, "mean_difference": -0.166, "mean_absolute_difference_as_percent_of_the_mean_size": 16.4, "mean_absolute_difference_in_changes_between_members_as_percent_of_their_mean_size": 14.1}}}, {"quantity": "adsorption energy, in eV", "methods_and_checks": ["Plane-wave PAW in the DFT code. Sites and paths were searched on a learned potential that was corrected to each member's first method, and were converged in every semilocal one, while any hybrid's values are single points. An adsorption energy is from the clean slab and the free atom, and is negative where the atom binds. Against 26 measured adsorption energies of metal atoms, nearly all on metals, r²SCAN+rVV10's median error is 26% (0.53 eV; always guessing the measured median gives 15%), and it binds too strongly in 21. That misses our mark of 10%."], "members": [{"member": "Ta(100)", "r²SCAN+rVV10": -5.389, "PBEsol": -5.344, "RPBE": -4.417}, {"member": "Ta(110)", "r²SCAN+rVV10": -4.401, "PBEsol": -4.409, "RPBE": -3.636}], "agreement": {"margin": 0.02, "all methods": {"on_each_member's_sign": {"agree": 2, "disagree": 0}, "on_each_pair's_order": {"agree": 1, "disagree": 0}}, "PBEsol against r²SCAN+rVV10": {"on_each_member's_sign": {"agree": 2, "disagree": 0}, "on_each_pair's_order": {"agree": 1, "disagree": 0}, "mean_difference": 0.0185, "mean_absolute_difference_as_percent_of_the_mean_size": 0.5, "mean_absolute_difference_in_changes_between_members_as_percent_of_their_mean_size": 5.4}, "RPBE against r²SCAN+rVV10": {"on_each_member's_sign": {"agree": 2, "disagree": 0}, "on_each_pair's_order": {"agree": 1, "disagree": 0}, "mean_difference": 0.869, "mean_absolute_difference_as_percent_of_the_mean_size": 17.7, "mean_absolute_difference_in_changes_between_members_as_percent_of_their_mean_size": 21.0}}}]}